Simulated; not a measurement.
{"material": "amorphous La₁O₁.₂₉N₀.₁₄ on 4H-SiC", "family": "amorphous insulators on GaN and silicon carbide", "design": {"channel": "4H-SiC", "host": "La", "guest": "La", "share": 0.1, "nitrogen": 0.1}, "what": "one periodic stack of partly crystallised La₁O₁.₂₉N₀.₁₄ and 4H-SiC(0001), with two interfaces", "formula": "La34C120H24N6O54Si120", "method": "Quenched from the melt with the learned potential PET-MAD, and partly relaxed in r²SCAN with the channel's inner planes held. The barriers use this stack's line-up, HSE06 edges for the channel, and dielectric-dependent PBE0 edges for the vibrating glass. The channel is two mirrored halves, whose backs are capped with hydrogen and face each other across a gap.", "check_against_measurements": {"summary": "Barriers for holes were compared with 18 photoemission values from three groups, mostly of simple oxides on GaN. A change of insulator within one group's values was 0.63 eV off, against 1.03 eV for predicting no change, but among the metal oxides alone it was hardly better than predicting no change. Barriers for electrons failed the same check (1.6 eV off, no better than no change), and oxynitrides, the interface's own dipole and the other properties are unchecked.", "properties": {"barrier for holes": {"bar": "missed, with an error in a change of 0.63 eV, where 0.5 was allowed and predicting no change gives 1.03", "least_change_taken_as_resolved": "0.65 eV"}}, "failed": {"barrier for electrons": "an error in a change of 1.63 eV, against a bar of 0.50 and 1.60 for predicting no change"}}, "known_limit": "Against 12 measured cases on GaN and SiC, ten of this method's conduction edges were within about 0.8 eV, as often high as low. MgO's was about 3 eV too low, and that of an oxide of Al and Ti 1.5 eV too high. So a change in the barrier for electrons between insulators was no better than predicting none.", "caveats": ["By our own rule, a cell is partly crystallised if its cations' strongest Bragg peak is over half a perfect crystal's. Glassy ones have 0.15 to 0.4 of it, and some lie between.", "The hybrid's gaps of these glasses can miss those of real films by about 2 eV either way. Silica's is 9.9 eV against a measured 8.9 (Afanas'ev and Stesmans, 2000), and MgO's barriers on GaN are 2.3 eV for holes and 0.1 for electrons, against a measured 1.2 and 2.8 (Supardan and colleagues, 2019)."], "quench_ps": 13.8, "partly_crystallised": true, "strongest_bragg_peak_of_the_cations": 0.591, "barriers_ev": {"electrons": 0.105, "holes": 0.676}, "r2scan_gap_at_one_k_point_ev": 1.686, "largest_force_left_ev_angstrom": 0.062, "structure_from_learned_potential": {"lattice_angstrom": [[9.228, 5.328, 0.0], [-9.228, 5.328, 0.0], [0.0, 0.0, 46.061]], "sites_fractional": [["Si", 0.9992, 0.4978, 0.5952], ["Si", 0.1689, 0.8366, 0.5956], ["Si", 0.008, 0.0037, 0.5943], ["Si", 0.1658, 0.3324, 0.5882], ["Si", 0.3302, 0.6668, 0.5956], ["Si", 0.3375, 0.1738, 0.5947], ["Si", 0.4951, 0.5005, 0.5952], ["Si", 0.666, 0.8328, 0.5964], ["Si", 0.5034, 0.0066, 0.5973], ["Si", 0.6672, 0.3391, 0.595], ["Si", 0.8346, 0.6716, 0.599], ["Si", 0.8398, 0.1654, 0.5958], ["C", 0.1655, 0.6669, 0.5817], ["C", 0.3368, 0.0042, 0.582], ["C", 0.17, 0.1681, 0.5793], ["C", 0.3325, 0.5033, 0.5801], ["C", 0.4992, 0.8356, 0.5829], ["C", 0.5017, 0.338, 0.5806], ["C", 0.6656, 0.6669, 0.5825], ["C", 0.8353, 0.9984, 0.5818], ["C", 0.6715, 0.1701, 0.5827], ["C", 0.8355, 0.5045, 0.5823], ["C", 0.0014, 0.8342, 0.5818], ["C", 0.998, 0.3326, 0.5799], ["Si", 0.1663, 0.6669, 0.5406], ["Si", 0.3342, 0.0007, 0.5409], ["Si", 0.1672, 0.1664, 0.5391], ["Si", 0.3336, 0.501, 0.5395], ["Si", 0.4997, 0.8339, 0.5412], ["Si", 0.5007, 0.3343, 0.5402], ["Si", 0.667, 0.6667, 0.5412], ["Si", 0.8331, 0.9991, 0.5407], ["Si", 0.6673, 0.167, 0.5411], ["Si", 0.8337, 0.5015, 0.5411], ["Si", 0.9996, 0.8327, 0.5409], ["Si", 0.999, 0.333, 0.5394], ["C", 0.1667, 0.5, 0.5267], ["C", 0.3333, 0.8333, 0.5267], ["C", 0.1667, 1.0, 0.5267], ["C", 0.3333, 0.3333, 0.5267], ["C", 0.5, 0.6667, 0.5267], ["C", 0.5, 0.1667, 0.5267], ["C", 0.6667, 0.5, 0.5267], ["C", 0.8333, 0.8333, 0.5267], ["C", 0.6667, 1.0, 0.5267], ["C", 0.8333, 0.3333, 0.5267], ["C", 0.0, 0.6667, 0.5267], ["C", 0.0, 0.1667, 0.5267], ["Si", 0.1667, 0.5, 0.4856], ["Si", 0.3333, 0.8333, 0.4856], ["Si", 0.1667, 1.0, 0.4856], ["Si", 0.3333, 0.3333, 0.4856], ["Si", 0.5, 0.6667, 0.4856], ["Si", 0.5, 0.1667, 0.4856], ["Si", 0.6667, 0.5, 0.4856], ["Si", 0.8333, 0.8333, 0.4856], ["Si", 0.6667, 1.0, 0.4856], ["Si", 0.8333, 0.3333, 0.4856], ["Si", 0.0, 0.6667, 0.4856], ["Si", 0.0, 0.1667, 0.4856], ["C", 0.1667, 0.6667, 0.4719], ["C", 0.3333, 0.0, 0.4719], ["C", 0.1667, 0.1667, 0.4719], ["C", 0.3333, 0.5, 0.4719], ["C", 0.5, 0.8333, 0.4719], ["C", 0.5, 0.3333, 0.4719], ["C", 0.6667, 0.6667, 0.4719], ["C", 0.8333, 0.0, 0.4719], ["C", 0.6667, 0.1667, 0.4719], ["C", 0.8333, 0.5, 0.4719], ["C", 0.0, 0.8333, 0.4719], ["C", 0.0, 0.3333, 0.4719], ["Si", 0.1667, 0.6667, 0.431], ["Si", 0.3333, 0.0, 0.431], ["Si", 0.1667, 0.1667, 0.431], ["Si", 0.3333, 0.5, 0.431], ["Si", 0.5, 0.8333, 0.431], ["Si", 0.5, 0.3333, 0.431], ["Si", 0.6667, 0.6667, 0.431], ["Si", 0.8333, 0.0, 0.431], ["Si", 0.6667, 0.1667, 0.431], ["Si", 0.8333, 0.5, 0.431], ["Si", 0.0, 0.8333, 0.431], ["Si", 0.0, 0.3333, 0.431], ["C", 1.0, 0.5, 0.4174], ["C", 0.1667, 0.8333, 0.4174], ["C", 0.0, 0.0, 0.4174], ["C", 0.1667, 0.3333, 0.4174], ["C", 0.3333, 0.6667, 0.4174], ["C", 0.3333, 0.1667, 0.4174], ["C", 0.5, 0.5, 0.4174], ["C", 0.6667, 0.8333, 0.4174], ["C", 0.5, 1.0, 0.4174], ["C", 0.6667, 0.3333, 0.4174], ["C", 0.8333, 0.6667, 0.4174], ["C", 0.8333, 0.1667, 0.4174], ["Si", 1.0, 0.5, 0.3763], ["Si", 0.1667, 0.8333, 0.3763], ["Si", 0.0, 0.0, 0.3763], ["Si", 0.1667, 0.3333, 0.3763], ["Si", 0.3333, 0.6667, 0.3763], ["Si", 0.3333, 0.1667, 0.3763], ["Si", 0.5, 0.5, 0.3763], ["Si", 0.6667, 0.8333, 0.3763], ["Si", 0.5, 1.0, 0.3763], ["Si", 0.6667, 0.3333, 0.3763], ["Si", 0.8333, 0.6667, 0.3763], ["Si", 0.8333, 0.1667, 0.3763], ["C", 0.1667, 0.6667, 0.3626], ["C", 0.3333, 0.0, 0.3626], ["C", 0.1667, 0.1667, 0.3626], ["C", 0.3333, 0.5, 0.3626], ["C", 0.5, 0.8333, 0.3626], ["C", 0.5, 0.3333, 0.3626], ["C", 0.6667, 0.6667, 0.3626], ["C", 0.8333, 0.0, 0.3626], ["C", 0.6667, 0.1667, 0.3626], ["C", 0.8333, 0.5, 0.3626], ["C", 0.0, 0.8333, 0.3626], ["C", 0.0, 0.3333, 0.3626], ["H", 0.1667, 0.6667, 0.3394], ["H", 0.3333, 0.0, 0.3394], ["H", 0.1667, 0.1667, 0.3394], ["H", 0.3333, 0.5, 0.3394], ["H", 0.5, 0.8333, 0.3394], ["H", 0.5, 0.3333, 0.3394], ["H", 0.6667, 0.6667, 0.3394], ["H", 0.8333, 0.0, 0.3394], ["H", 0.6667, 0.1667, 0.3394], ["H", 0.8333, 0.5, 0.3394], ["H", 0.0, 0.8333, 0.3394], ["H", 0.0, 0.3333, 0.3394], ["Si", 0.0029, 0.5099, 0.0001], ["Si", 0.1651, 0.8372, 0.0002], ["Si", 0.9899, 0.9928, 0.9993], ["Si", 0.1675, 0.3382, 0.9972], ["Si", 0.3363, 0.6727, 0.9991], ["Si", 0.3312, 0.1683, 0.9981], ["Si", 0.5026, 0.5018, 0.9985], ["Si", 0.6671, 0.8363, 0.0017], ["Si", 0.5001, 0.0043, 0.999], ["Si", 0.6693, 0.3382, 0.9987], ["Si", 0.8348, 0.6673, 0.0072], ["Si", 0.8368, 0.1732, 0.9969], ["C", 0.1701, 0.6727, 0.0138], ["C", 0.3333, 0.0038, 0.0131], ["C", 0.1621, 0.1662, 0.0113], ["C", 0.3355, 0.5029, 0.0121], ["C", 0.5005, 0.8377, 0.0137], ["C", 0.4995, 0.3345, 0.0125], ["C", 0.6656, 0.6673, 0.0147], ["C", 0.8327, 0.0041, 0.0138], ["C", 0.6681, 0.1705, 0.0124], ["C", 0.8334, 0.4994, 0.0151], ["C", 0.0008, 0.836, 0.0154], ["C", 0.0032, 0.3399, 0.0124], ["Si", 0.1678, 0.6676, 0.0546], ["Si", 0.3338, 0.0011, 0.0542], ["Si", 0.1656, 0.1668, 0.0535], ["Si", 0.3333, 0.5001, 0.0538], ["Si", 0.4998, 0.8345, 0.0546], ["Si", 0.4995, 0.333, 0.0539], ["Si", 0.666, 0.6664, 0.0555], ["Si", 0.8335, 0.0016, 0.0545], ["Si", 0.667, 0.1672, 0.0537], ["Si", 0.8331, 0.499, 0.0556], ["Si", 0.0005, 0.8342, 0.0558], ["Si", 0.0008, 0.3342, 0.0537], ["C", 0.1667, 0.5, 0.0682], ["C", 0.3333, 0.8333, 0.0682], ["C", 0.1667, 1.0, 0.0682], ["C", 0.3333, 0.3333, 0.0682], ["C", 0.5, 0.6667, 0.0682], ["C", 0.5, 0.1667, 0.0682], ["C", 0.6667, 0.5, 0.0682], ["C", 0.8333, 0.8333, 0.0682], ["C", 0.6667, 1.0, 0.0682], ["C", 0.8333, 0.3333, 0.0682], ["C", 0.0, 0.6667, 0.0682], ["C", 0.0, 0.1667, 0.0682], ["Si", 0.1667, 0.5, 0.1093], ["Si", 0.3333, 0.8333, 0.1093], ["Si", 0.1667, 1.0, 0.1093], ["Si", 0.3333, 0.3333, 0.1093], ["Si", 0.5, 0.6667, 0.1093], ["Si", 0.5, 0.1667, 0.1093], ["Si", 0.6667, 0.5, 0.1093], ["Si", 0.8333, 0.8333, 0.1093], ["Si", 0.6667, 1.0, 0.1093], ["Si", 0.8333, 0.3333, 0.1093], ["Si", 0.0, 0.6667, 0.1093], ["Si", 0.0, 0.1667, 0.1093], ["C", 0.1667, 0.6667, 0.123], ["C", 0.3333, 0.0, 0.123], ["C", 0.1667, 0.1667, 0.123], ["C", 0.3333, 0.5, 0.123], ["C", 0.5, 0.8333, 0.123], ["C", 0.5, 0.3333, 0.123], ["C", 0.6667, 0.6667, 0.123], ["C", 0.8333, 0.0, 0.123], ["C", 0.6667, 0.1667, 0.123], ["C", 0.8333, 0.5, 0.123], ["C", 0.0, 0.8333, 0.123], ["C", 0.0, 0.3333, 0.123], ["Si", 0.1667, 0.6667, 0.164], ["Si", 0.3333, 0.0, 0.164], ["Si", 0.1667, 0.1667, 0.164], ["Si", 0.3333, 0.5, 0.164], ["Si", 0.5, 0.8333, 0.164], ["Si", 0.5, 0.3333, 0.164], ["Si", 0.6667, 0.6667, 0.164], ["Si", 0.8333, 0.0, 0.164], ["Si", 0.6667, 0.1667, 0.164], ["Si", 0.8333, 0.5, 0.164], ["Si", 0.0, 0.8333, 0.164], ["Si", 0.0, 0.3333, 0.164], ["C", 1.0, 0.5, 0.1775], ["C", 0.1667, 0.8333, 0.1775], ["C", 0.0, 0.0, 0.1775], ["C", 0.1667, 0.3333, 0.1775], ["C", 0.3333, 0.6667, 0.1775], ["C", 0.3333, 0.1667, 0.1775], ["C", 0.5, 0.5, 0.1775], ["C", 0.6667, 0.8333, 0.1775], ["C", 0.5, 1.0, 0.1775], ["C", 0.6667, 0.3333, 0.1775], ["C", 0.8333, 0.6667, 0.1775], ["C", 0.8333, 0.1667, 0.1775], ["Si", 1.0, 0.5, 0.2187], ["Si", 0.1667, 0.8333, 0.2187], ["Si", 0.0, 0.0, 0.2187], ["Si", 0.1667, 0.3333, 0.2187], ["Si", 0.3333, 0.6667, 0.2187], ["Si", 0.3333, 0.1667, 0.2187], ["Si", 0.5, 0.5, 0.2187], ["Si", 0.6667, 0.8333, 0.2187], ["Si", 0.5, 1.0, 0.2187], ["Si", 0.6667, 0.3333, 0.2187], ["Si", 0.8333, 0.6667, 0.2187], ["Si", 0.8333, 0.1667, 0.2187], ["C", 0.1667, 0.6667, 0.2323], ["C", 0.3333, 0.0, 0.2323], ["C", 0.1667, 0.1667, 0.2323], ["C", 0.3333, 0.5, 0.2323], ["C", 0.5, 0.8333, 0.2323], ["C", 0.5, 0.3333, 0.2323], ["C", 0.6667, 0.6667, 0.2323], ["C", 0.8333, 0.0, 0.2323], ["C", 0.6667, 0.1667, 0.2323], ["C", 0.8333, 0.5, 0.2323], ["C", 0.0, 0.8333, 0.2323], ["C", 0.0, 0.3333, 0.2323], ["H", 0.1667, 0.6667, 0.2556], ["H", 0.3333, 0.0, 0.2556], ["H", 0.1667, 0.1667, 0.2556], ["H", 0.3333, 0.5, 0.2556], ["H", 0.5, 0.8333, 0.2556], ["H", 0.5, 0.3333, 0.2556], ["H", 0.6667, 0.6667, 0.2556], ["H", 0.8333, 0.0, 0.2556], ["H", 0.6667, 0.1667, 0.2556], ["H", 0.8333, 0.5, 0.2556], ["H", 0.0, 0.8333, 0.2556], ["H", 0.0, 0.3333, 0.2556], ["La", 0.2597, 0.633, 0.7263], ["O", 0.5158, 0.7713, 0.8585], ["O", 0.9802, 0.6797, 0.8373], ["O", 0.667, 0.8206, 0.9668], ["La", 0.4827, 0.8304, 0.6652], ["O", 0.5072, 0.01, 0.9026], ["O", 0.3039, 0.1481, 0.7601], ["La", 0.4627, 0.653, 0.8167], ["N", 0.299, 0.759, 0.818], ["La", 0.6367, 0.5123, 0.6624], ["O", 0.0075, 0.8445, 0.6897], ["O", 0.1034, 0.671, 0.7591], ["O", 0.4944, 0.0037, 0.9632], ["O", 0.0027, 0.3063, 0.812], ["La", 0.1391, 0.9189, 0.8501], ["O", 0.4849, 0.1969, 0.6926], ["O", 0.8728, 0.3669, 0.885], ["O", 0.9464, 0.0631, 0.7597], ["O", 0.3767, 0.0998, 0.8341], ["O", 0.865, 0.1686, 0.631], ["O", 0.3797, 0.3868, 0.8157], ["La", 0.9726, 0.2345, 0.8635], ["O", 0.6633, 0.82, 0.7879], ["La", 0.8437, 0.7418, 0.7976], ["O", 0.5585, 0.3822, 0.8926], ["O", 0.1756, 0.3466, 0.9612], ["O", 0.6802, 0.3577, 0.9636], ["N", 0.0923, 0.4594, 0.6907], ["La", 0.3757, 0.543, 0.9267], ["N", 0.8328, 0.6778, 0.636], ["La", 0.6567, 0.8201, 0.7352], ["O", 0.3375, 0.1913, 0.6293], ["La", 0.7821, 0.1034, 0.7918], ["La", 0.1117, 0.1184, 0.9302], ["La", 0.8405, 0.5097, 0.7387], ["O", 0.2517, 0.0632, 0.8969], ["La", 0.0675, 0.9488, 0.7349], ["O", 0.8287, 0.7356, 0.7456], ["O", 0.208, 0.6074, 0.9114], ["O", 0.328, 0.1692, 0.9623], ["N", 0.1504, 0.1576, 0.6999], ["O", 0.3418, 0.6837, 0.9637], ["La", 0.7461, 0.2412, 0.6622], ["O", 0.5681, 0.1098, 0.7878], ["O", 0.7491, 0.0535, 0.8423], ["O", 0.8807, 0.7268, 0.8972], ["O", 0.2002, 0.3258, 0.8967], ["La", 0.1581, 0.2001, 0.794], ["O", 0.0034, 0.4762, 0.6303], ["La", 0.5062, 0.9796, 0.8531], ["O", 0.998, 0.5366, 0.9657], ["O", 0.7999, 0.4643, 0.6877], ["La", 0.1884, 0.4088, 0.6518], ["O", 0.8933, 0.054, 0.9005], ["O", 0.1763, 0.8393, 0.6307], ["O", 0.0917, 0.9268, 0.7973], ["O", 0.5908, 0.367, 0.7469], ["N", 0.845, 0.1792, 0.9603], ["La", 0.9905, 0.3913, 0.9314], ["O", 0.466, 0.4921, 0.63], ["La", 0.0358, 0.657, 0.6657], ["La", 0.0562, 0.5582, 0.806], ["O", 0.6644, 0.8358, 0.632], ["La", 0.514, 0.2122, 0.9298], ["La", 0.3154, 0.9166, 0.7832], ["N", 0.7123, 0.0235, 0.6973], ["La", 0.685, 0.9868, 0.9329], ["La", 0.7935, 0.5236, 0.8693], ["La", 0.3716, 0.33, 0.724], ["La", 0.2775, 0.823, 0.9302], ["O", 0.4595, 0.8656, 0.746], ["O", 0.5225, 0.5145, 0.9631], ["O", 0.2822, 0.8122, 0.6894], ["La", 0.5528, 0.3177, 0.795], ["O", 0.3181, 0.6483, 0.6312], ["O", 0.1496, 0.8421, 0.9655], ["O", 0.6833, 0.6413, 0.8376], ["O", 0.5135, 0.0185, 0.6331], ["O", 0.9627, 0.9534, 0.9646], ["La", 0.9919, 0.2426, 0.7219], ["La", 0.5745, 0.1173, 0.7297], ["O", 0.4879, 0.6381, 0.7025], ["O", 0.2202, 0.3987, 0.7498], ["La", 0.3475, 0.2782, 0.865], ["O", 0.8037, 0.4994, 0.7918], ["La", 0.8761, 0.9309, 0.6625], ["O", 0.6212, 0.73, 0.9133], ["O", 0.6607, 0.3464, 0.6303], ["La", 0.7451, 0.833, 0.8715], ["O", 0.0996, 0.1149, 0.8435], ["La", 0.7733, 0.6911, 0.9437], ["O", 0.0388, 0.0264, 0.629], ["O", 0.8124, 0.2696, 0.7479], ["La", 0.2692, 0.0392, 0.6664]]}, "structure_after_r2scan": {"lattice_angstrom": [[9.228, 5.328, 0.0], [-9.228, 5.328, 0.0], [0.0, 0.0, 46.061]], "sites_fractional": [["Si", 0.9984, 0.4977, 0.5943], ["Si", 0.165, 0.8315, 0.5957], ["Si", 0.0049, 0.0016, 0.5948], ["Si", 0.168, 0.3316, 0.5838], ["Si", 0.3271, 0.6622, 0.5955], ["Si", 0.3377, 0.1716, 0.5954], ["Si", 0.4973, 0.4984, 0.5952], ["Si", 0.6652, 0.8303, 0.5962], ["Si", 0.4999, 0.9996, 0.5976], ["Si", 0.6663, 0.335, 0.5952], ["Si", 0.8327, 0.6674, 0.5984], ["Si", 0.8386, 0.1636, 0.5958], ["C", 0.1647, 0.6653, 0.5812], ["C", 0.3343, 0.0007, 0.5827], ["C", 0.1694, 0.1657, 0.5798], ["C", 0.3337, 0.5011, 0.58], ["C", 0.4974, 0.8313, 0.583], ["C", 0.5013, 0.3348, 0.5808], ["C", 0.6654, 0.6653, 0.5822], ["C", 0.8339, 0.9971, 0.5819], ["C", 0.6692, 0.166, 0.5832], ["C", 0.8335, 0.5006, 0.5819], ["C", 0.9999, 0.8328, 0.5819], ["C", 0.9994, 0.3313, 0.58], ["Si", 0.1663, 0.6672, 0.5405], ["Si", 0.3341, 0.0002, 0.5412], ["Si", 0.1672, 0.1652, 0.5388], ["Si", 0.3347, 0.5015, 0.5389], ["Si", 0.4992, 0.8333, 0.5413], ["Si", 0.5009, 0.3338, 0.5404], ["Si", 0.6672, 0.6663, 0.5412], ["Si", 0.8325, 0.9984, 0.5408], ["Si", 0.6666, 0.1658, 0.5413], ["Si", 0.8333, 0.5012, 0.541], ["Si", 0.9989, 0.8323, 0.541], ["Si", 0.9986, 0.3328, 0.5389], ["C", 0.1667, 0.5, 0.5267], ["C", 0.3333, 0.8333, 0.5267], ["C", 0.1667, 1.0, 0.5267], ["C", 0.3333, 0.3333, 0.5267], ["C", 0.5, 0.6667, 0.5267], ["C", 0.5, 0.1667, 0.5267], ["C", 0.6667, 0.5, 0.5267], ["C", 0.8333, 0.8333, 0.5267], ["C", 0.6667, 1.0, 0.5267], ["C", 0.8333, 0.3333, 0.5267], ["C", 0.0, 0.6667, 0.5267], ["C", 0.0, 0.1667, 0.5267], ["Si", 0.1667, 0.5, 0.4856], ["Si", 0.3333, 0.8333, 0.4856], ["Si", 0.1667, 1.0, 0.4856], ["Si", 0.3333, 0.3333, 0.4856], ["Si", 0.5, 0.6667, 0.4856], ["Si", 0.5, 0.1667, 0.4856], ["Si", 0.6667, 0.5, 0.4856], ["Si", 0.8333, 0.8333, 0.4856], ["Si", 0.6667, 1.0, 0.4856], ["Si", 0.8333, 0.3333, 0.4856], ["Si", 0.0, 0.6667, 0.4856], ["Si", 0.0, 0.1667, 0.4856], ["C", 0.1667, 0.6667, 0.4719], ["C", 0.3333, 0.0, 0.4719], ["C", 0.1667, 0.1667, 0.4719], ["C", 0.3333, 0.5, 0.4719], ["C", 0.5, 0.8333, 0.4719], ["C", 0.5, 0.3333, 0.4719], ["C", 0.6667, 0.6667, 0.4719], ["C", 0.8333, 0.0, 0.4719], ["C", 0.6667, 0.1667, 0.4719], ["C", 0.8333, 0.5, 0.4719], ["C", 0.0, 0.8333, 0.4719], ["C", 0.0, 0.3333, 0.4719], ["Si", 0.1667, 0.6667, 0.431], ["Si", 0.3333, 0.0, 0.431], ["Si", 0.1667, 0.1667, 0.431], ["Si", 0.3333, 0.5, 0.431], ["Si", 0.5, 0.8333, 0.431], ["Si", 0.5, 0.3333, 0.431], ["Si", 0.6667, 0.6667, 0.431], ["Si", 0.8333, 0.0, 0.431], ["Si", 0.6667, 0.1667, 0.431], ["Si", 0.8333, 0.5, 0.431], ["Si", 0.0, 0.8333, 0.431], ["Si", 0.0, 0.3333, 0.431], ["C", 1.0, 0.5, 0.4174], ["C", 0.1667, 0.8333, 0.4174], ["C", 0.0, 0.0, 0.4174], ["C", 0.1667, 0.3333, 0.4174], ["C", 0.3333, 0.6667, 0.4174], ["C", 0.3333, 0.1667, 0.4174], ["C", 0.5, 0.5, 0.4174], ["C", 0.6667, 0.8333, 0.4174], ["C", 0.5, 1.0, 0.4174], ["C", 0.6667, 0.3333, 0.4174], ["C", 0.8333, 0.6667, 0.4174], ["C", 0.8333, 0.1667, 0.4174], ["Si", 1.0, 0.5, 0.3763], ["Si", 0.1667, 0.8333, 0.3763], ["Si", 0.0, 0.0, 0.3763], ["Si", 0.1667, 0.3333, 0.3763], ["Si", 0.3333, 0.6667, 0.3763], ["Si", 0.3333, 0.1667, 0.3763], ["Si", 0.5, 0.5, 0.3763], ["Si", 0.6667, 0.8333, 0.3763], ["Si", 0.5, 1.0, 0.3763], ["Si", 0.6667, 0.3333, 0.3763], ["Si", 0.8333, 0.6667, 0.3763], ["Si", 0.8333, 0.1667, 0.3763], ["C", 0.1667, 0.6667, 0.3626], ["C", 0.3333, 0.0, 0.3626], ["C", 0.1667, 0.1667, 0.3626], ["C", 0.3333, 0.5, 0.3626], ["C", 0.5, 0.8333, 0.3626], ["C", 0.5, 0.3333, 0.3626], ["C", 0.6667, 0.6667, 0.3626], ["C", 0.8333, 0.0, 0.3626], ["C", 0.6667, 0.1667, 0.3626], ["C", 0.8333, 0.5, 0.3626], ["C", 0.0, 0.8333, 0.3626], ["C", 0.0, 0.3333, 0.3626], ["H", 0.1667, 0.6667, 0.3394], ["H", 0.3333, 0.0, 0.3394], ["H", 0.1667, 0.1667, 0.3394], ["H", 0.3333, 0.5, 0.3394], ["H", 0.5, 0.8333, 0.3394], ["H", 0.5, 0.3333, 0.3394], ["H", 0.6667, 0.6667, 0.3394], ["H", 0.8333, 0.0, 0.3394], ["H", 0.6667, 0.1667, 0.3394], ["H", 0.8333, 0.5, 0.3394], ["H", 0.0, 0.8333, 0.3394], ["H", 0.0, 0.3333, 0.3394], ["Si", 0.0028, 0.5093, 0.9995], ["Si", 0.166, 0.8367, 0.9997], ["Si", 0.9882, 0.9929, 0.9996], ["Si", 0.1661, 0.333, 0.9973], ["Si", 0.3352, 0.6672, 0.999], ["Si", 0.3341, 0.1659, 0.9984], ["Si", 0.498, 0.4963, 0.9994], ["Si", 0.6659, 0.8321, 0.0018], ["Si", 0.4982, 0.9976, 0.9994], ["Si", 0.6669, 0.3378, 0.9992], ["Si", 0.8344, 0.6667, 0.0117], ["Si", 0.8308, 0.1698, 0.9968], ["C", 0.1696, 0.6711, 0.0133], ["C", 0.3331, 0.0009, 0.0134], ["C", 0.163, 0.1632, 0.0113], ["C", 0.3326, 0.4987, 0.0126], ["C", 0.4995, 0.8327, 0.0139], ["C", 0.4985, 0.3324, 0.0134], ["C", 0.6649, 0.6635, 0.015], ["C", 0.8304, 0.0024, 0.0139], ["C", 0.6648, 0.1688, 0.0124], ["C", 0.8334, 0.4992, 0.0149], ["C", 0.0003, 0.8347, 0.0151], ["C", 0.0009, 0.3372, 0.0116], ["Si", 0.1682, 0.6675, 0.0542], ["Si", 0.3339, 0.0003, 0.0542], ["Si", 0.1658, 0.1664, 0.0534], ["Si", 0.3324, 0.4989, 0.0538], ["Si", 0.4996, 0.8338, 0.0545], ["Si", 0.4988, 0.332, 0.0542], ["Si", 0.6651, 0.6657, 0.0562], ["Si", 0.833, 0.0019, 0.0543], ["Si", 0.6658, 0.1666, 0.0537], ["Si", 0.8331, 0.4982, 0.056], ["Si", 0.0014, 0.8348, 0.0561], ["Si", 0.0007, 0.334, 0.0533], ["C", 0.1667, 0.5, 0.0682], ["C", 0.3333, 0.8333, 0.0682], ["C", 0.1667, 1.0, 0.0682], ["C", 0.3333, 0.3333, 0.0682], ["C", 0.5, 0.6667, 0.0682], ["C", 0.5, 0.1667, 0.0682], ["C", 0.6667, 0.5, 0.0682], ["C", 0.8333, 0.8333, 0.0682], ["C", 0.6667, 1.0, 0.0682], ["C", 0.8333, 0.3333, 0.0682], ["C", 0.0, 0.6667, 0.0682], ["C", 0.0, 0.1667, 0.0682], ["Si", 0.1667, 0.5, 0.1093], ["Si", 0.3333, 0.8333, 0.1093], ["Si", 0.1667, 1.0, 0.1093], ["Si", 0.3333, 0.3333, 0.1093], ["Si", 0.5, 0.6667, 0.1093], ["Si", 0.5, 0.1667, 0.1093], ["Si", 0.6667, 0.5, 0.1093], ["Si", 0.8333, 0.8333, 0.1093], ["Si", 0.6667, 1.0, 0.1093], ["Si", 0.8333, 0.3333, 0.1093], ["Si", 0.0, 0.6667, 0.1093], ["Si", 0.0, 0.1667, 0.1093], ["C", 0.1667, 0.6667, 0.123], ["C", 0.3333, 0.0, 0.123], ["C", 0.1667, 0.1667, 0.123], ["C", 0.3333, 0.5, 0.123], ["C", 0.5, 0.8333, 0.123], ["C", 0.5, 0.3333, 0.123], ["C", 0.6667, 0.6667, 0.123], ["C", 0.8333, 0.0, 0.123], ["C", 0.6667, 0.1667, 0.123], ["C", 0.8333, 0.5, 0.123], ["C", 0.0, 0.8333, 0.123], ["C", 0.0, 0.3333, 0.123], ["Si", 0.1667, 0.6667, 0.164], ["Si", 0.3333, 0.0, 0.164], ["Si", 0.1667, 0.1667, 0.164], ["Si", 0.3333, 0.5, 0.164], ["Si", 0.5, 0.8333, 0.164], ["Si", 0.5, 0.3333, 0.164], ["Si", 0.6667, 0.6667, 0.164], ["Si", 0.8333, 0.0, 0.164], ["Si", 0.6667, 0.1667, 0.164], ["Si", 0.8333, 0.5, 0.164], ["Si", 0.0, 0.8333, 0.164], ["Si", 0.0, 0.3333, 0.164], ["C", 1.0, 0.5, 0.1775], ["C", 0.1667, 0.8333, 0.1775], ["C", 0.0, 0.0, 0.1775], ["C", 0.1667, 0.3333, 0.1775], ["C", 0.3333, 0.6667, 0.1775], ["C", 0.3333, 0.1667, 0.1775], ["C", 0.5, 0.5, 0.1775], ["C", 0.6667, 0.8333, 0.1775], ["C", 0.5, 1.0, 0.1775], ["C", 0.6667, 0.3333, 0.1775], ["C", 0.8333, 0.6667, 0.1775], ["C", 0.8333, 0.1667, 0.1775], ["Si", 1.0, 0.5, 0.2187], ["Si", 0.1667, 0.8333, 0.2187], ["Si", 0.0, 0.0, 0.2187], ["Si", 0.1667, 0.3333, 0.2187], ["Si", 0.3333, 0.6667, 0.2187], ["Si", 0.3333, 0.1667, 0.2187], ["Si", 0.5, 0.5, 0.2187], ["Si", 0.6667, 0.8333, 0.2187], ["Si", 0.5, 1.0, 0.2187], ["Si", 0.6667, 0.3333, 0.2187], ["Si", 0.8333, 0.6667, 0.2187], ["Si", 0.8333, 0.1667, 0.2187], ["C", 0.1667, 0.6667, 0.2323], ["C", 0.3333, 0.0, 0.2323], ["C", 0.1667, 0.1667, 0.2323], ["C", 0.3333, 0.5, 0.2323], ["C", 0.5, 0.8333, 0.2323], ["C", 0.5, 0.3333, 0.2323], ["C", 0.6667, 0.6667, 0.2323], ["C", 0.8333, 0.0, 0.2323], ["C", 0.6667, 0.1667, 0.2323], ["C", 0.8333, 0.5, 0.2323], ["C", 0.0, 0.8333, 0.2323], ["C", 0.0, 0.3333, 0.2323], ["H", 0.1667, 0.6667, 0.2556], ["H", 0.3333, 0.0, 0.2556], ["H", 0.1667, 0.1667, 0.2556], ["H", 0.3333, 0.5, 0.2556], ["H", 0.5, 0.8333, 0.2556], ["H", 0.5, 0.3333, 0.2556], ["H", 0.6667, 0.6667, 0.2556], ["H", 0.8333, 0.0, 0.2556], ["H", 0.6667, 0.1667, 0.2556], ["H", 0.8333, 0.5, 0.2556], ["H", 0.0, 0.8333, 0.2556], ["H", 0.0, 0.3333, 0.2556], ["La", 0.2618, 0.5847, 0.7258], ["O", 0.5119, 0.7126, 0.86], ["O", 0.9825, 0.6254, 0.8388], ["O", 0.6644, 0.8035, 0.9675], ["La", 0.4762, 0.7949, 0.6653], ["O", 0.5128, 0.9661, 0.9036], ["O", 0.3062, 0.0937, 0.7613], ["La", 0.4635, 0.5975, 0.8176], ["N", 0.2961, 0.7005, 0.8174], ["La", 0.639, 0.5084, 0.6628], ["O", 0.9388, 0.769, 0.6938], ["O", 0.1018, 0.6151, 0.7584], ["O", 0.4907, 0.9855, 0.9639], ["O", 0.0038, 0.2506, 0.8132], ["La", 0.1407, 0.8645, 0.851], ["O", 0.4919, 0.143, 0.6923], ["O", 0.8668, 0.3108, 0.8879], ["O", 0.9448, 0.0074, 0.7595], ["O", 0.377, 0.0465, 0.8351], ["O", 0.8695, 0.1752, 0.6309], ["O", 0.3773, 0.3289, 0.816], ["La", 0.9749, 0.1848, 0.8652], ["O", 0.6648, 0.7701, 0.79], ["La", 0.8418, 0.686, 0.7994], ["O", 0.5593, 0.3325, 0.893], ["O", 0.1714, 0.3325, 0.9613], ["O", 0.6814, 0.3687, 0.9641], ["N", 0.0884, 0.4135, 0.6888], ["La", 0.3725, 0.5197, 0.9257], ["N", 0.8303, 0.6691, 0.6354], ["La", 0.6655, 0.7721, 0.735], ["O", 0.3344, 0.1856, 0.6301], ["La", 0.7828, 0.0473, 0.7931], ["La", 0.1285, 0.0839, 0.9313], ["La", 0.835, 0.4586, 0.7391], ["O", 0.2526, 0.0088, 0.8987], ["La", 0.0627, 0.8882, 0.735], ["O", 0.8193, 0.6715, 0.7495], ["O", 0.2079, 0.5861, 0.9103], ["O", 0.3436, 0.1677, 0.9627], ["N", 0.1469, 0.0915, 0.7023], ["O", 0.3381, 0.6667, 0.9636], ["La", 0.7193, 0.2113, 0.6627], ["O", 0.5674, 0.0505, 0.7894], ["O", 0.7489, 0.0018, 0.8441], ["O", 0.8676, 0.6659, 0.9001], ["O", 0.2096, 0.2874, 0.8967], ["La", 0.1552, 0.1366, 0.7955], ["O", 0.0007, 0.4741, 0.6292], ["La", 0.5047, 0.9234, 0.8544], ["O", 0.9946, 0.5353, 0.9649], ["O", 0.7914, 0.4315, 0.6878], ["La", 0.1467, 0.3695, 0.6475], ["O", 0.9018, 0.0067, 0.9016], ["O", 0.1633, 0.8233, 0.631], ["O", 0.0905, 0.8723, 0.7987], ["O", 0.5883, 0.3134, 0.7477], ["N", 0.8251, 0.1721, 0.9601], ["La", 0.9941, 0.3771, 0.9331], ["O", 0.4721, 0.492, 0.63], ["La", 0.0262, 0.6327, 0.6664], ["La", 0.0533, 0.5002, 0.806], ["O", 0.6641, 0.8328, 0.6318], ["La", 0.5352, 0.1854, 0.932], ["La", 0.3143, 0.8585, 0.7836], ["N", 0.7136, 0.9771, 0.6987], ["La", 0.7035, 0.9669, 0.9331], ["La", 0.7925, 0.4716, 0.8702], ["La", 0.3695, 0.2707, 0.7249], ["La", 0.277, 0.8034, 0.9307], ["O", 0.4598, 0.8064, 0.7459], ["O", 0.5148, 0.5045, 0.9643], ["O", 0.2675, 0.779, 0.6905], ["La", 0.5505, 0.2595, 0.7956], ["O", 0.3088, 0.634, 0.6307], ["O", 0.152, 0.8485, 0.9649], ["O", 0.6808, 0.5847, 0.8394], ["O", 0.5024, 0.0003, 0.6336], ["O", 0.9573, 0.9538, 0.9652], ["La", 0.9919, 0.19, 0.7218], ["La", 0.5761, 0.0601, 0.7308], ["O", 0.5026, 0.6127, 0.6998], ["O", 0.2246, 0.3545, 0.7469], ["La", 0.35, 0.2273, 0.8656], ["O", 0.8011, 0.4399, 0.7939], ["La", 0.8717, 0.9016, 0.6631], ["O", 0.6244, 0.6921, 0.9149], ["O", 0.659, 0.3377, 0.6306], ["La", 0.7455, 0.7827, 0.8727], ["O", 0.0969, 0.0583, 0.845], ["La", 0.7621, 0.649, 0.9455], ["O", 0.0338, 0.0289, 0.6295], ["O", 0.8143, 0.2165, 0.7481], ["La", 0.2798, 0.0184, 0.6643]]}, "definitions": "The barrier for holes is the channel's valence edge less the insulator's, and that for electrons is the insulator's conduction edge less the channel's. By our own rule, the glass's valence edge passes over one filled level for every 20 anions, which in oxides usually puts it 0.2 to 0.7 eV under the highest, and with nitrogen can put it further. Its conduction edge passes over up to as many empty levels that are spread over fewer than ten atoms.", "run_times": ["r²SCAN and HSE06 on the channel's crystal (8 atoms): 8 s on 16 vCPUs (Intel Xeon).", "melt, quench and vibrations of the glass with PET-MAD, 6 runs (90 atoms): 1,530 to 3,086 s each on 4 vCPUs (AMD EPYC).", "r²SCAN relaxation of the glass in the DFT code, 6 runs (90 atoms): 169 to 448 s each on 16 vCPUs (AMD EPYC, Intel Xeon).", "levels of the glass in the DFT code, once with HSE06 and twice with dielectric-dependent PBE0, 6 runs (90 atoms): 265 to 980 s each on 16 vCPUs (AMD EPYC, Intel Xeon).", "melt and quench of the insulator on the channel with PET-MAD, 10 runs (262 atoms): 1,226 to 5,669 s each on 16 vCPUs (AMD EPYC, Intel Xeon).", "r²SCAN relaxation of the stack in the DFT code, 10 runs (358 atoms): 245 to 482 s each on 16 vCPUs (AMD EPYC, Intel Xeon)."]}